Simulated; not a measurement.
{"formula": "Ca2Ge", "space_group": "Pnma", "property": "point defect", "of": {"defect": "V on Ca's site", "site": ["Ca", "4c", 0.1531, 0.25, 0.5757]}, "method": {"name": "r²SCAN supercell at one k-point, searched from several starting structures in PBEsol, corrected for its size, and set against HSE06's band edges", "program": "VASP 6.6.1, with our DFT code for the band edges and the permittivity, and pydefect 0.10.1 for the correction", "known_error": "Twenty-nine levels of Ti to Cu, nearly all in tetrahedral semiconductors, were 0.2 eV from measured ones on average, but both in gaps of over 3.5 eV were 0.8 too high; formation energies were 0.5 eV off for Schottky and Frenkel pairs, nearly all in halides, and a like calculation of neutral oxygen vacancies was 0.8 eV off."}, "notes": ["Where V has a partly filled d or f shell, its levels are less sure, since r²SCAN misplaces such a shell."], "caution": "Some of these results are doubtful; see the notes after them.", "values": {"host_band_gap_eV": 0.74, "stable_charges": [1, 0, -1], "transition_levels": [{"charges": "+1/0", "above_valence_band_eV": 0.16, "below_conduction_band_eV": 0.58}, {"charges": "0/-1", "above_valence_band_eV": 0.59, "below_conduction_band_eV": 0.15}], "formation_energy_with_fermi_level_at_valence_band_top_eV": {"+3": 1.55, "+2": 1.28, "+1": 1.11, "0": 1.27, "-1": 1.86, "-2": 2.73, "-3": 4.08}, "formation_energy_with_fermi_level_in_mid_gap_eV": 1.27, "growth_for_these_energies": {"favours_the_defect": "most", "chemical_potentials_from_elements_at_0_K_eV": {"V": -0.23, "Ca": -0.66}, "in_equilibrium_with": ["solid CaGe from the Materials Project", "solid V₃Ge from the Materials Project"]}, "unpaired_electrons": {"+1": 2, "0": 3, "-1": 4}, "capture_of_a_carrier": {"charge_before": 1, "captures": "electron", "zero_phonon_line_eV": 0.58, "relaxation_energy_eV": 0.22, "mean_phonon_energy_meV": 18, "huang_rhys_factor": 12.0, "classical_barrier_to_nonradiative_capture_eV": 0.15, "emission_peak_if_radiative_eV": 0.36, "emission_width_at_300_K_eV": 0.25}}, "structure": {"cell": {"a": 7.654, "b": 4.832, "c": 9.015}, "sites": [["Ca", "4c", 0.0188, 0.25, 0.1768], ["Ca", "4c", 0.1531, 0.25, 0.5757], ["Ge", "4c", 0.2536, 0.25, 0.8966]], "relaxed_in": "r²SCAN", "starting_structure": "a calculated one from the Materials Project"}, "ground_state": {"method": "r²SCAN", "program": "our DFT code", "energy_above_hull_meV_per_atom": 0, "magnetic_order": "none"}, "notes_on_the_results": {"notes": ["Charges from +3 to −3 were calculated, in a supercell of 48 atoms whose images lie 11.8 Å apart. There, at one mean-value k-point, away from Γ, VASP relaxed 42 defect structures with PBEsol, and then, with r²SCAN, the best at each charge that the defect held. A relaxation stops, often at its first step in the second functional, once it is predicted to gain under 4 meV more in the first or 8 meV in the second, and that gain is counted. One that runs out of steps may have up to 50 meV left. The size correction (after Kumagai and Oba) uses a static permittivity of 23 to 27 by axis. Of two sites it is on the one that is lowest at a charge of +3, by 1.53 eV in PBEsol. Its other charges were started only there, and on another site its levels may differ.", "Aligned by the mean electrostatic potential, HSE06's valence-band top lies 0.06 eV below r²SCAN's, and its conduction-band bottom 0.08 eV above r²SCAN's, whose gap is 0.60 eV with the supercell's settings. Unless it is said below, a deep level stays put while those edges move, so its depth changes by that edge's shift.", "At a charge of +1, with two unpaired electrons and 87% of the atoms' spin on one V, it has 4 Ge at 2.66 to 2.79 Å and 7 Ca at 3.43 to 3.61 Å, where Ca had 4 Ge at 2.99 to 3.07 Å and 7 Ca at 3.54 to 3.63 Å. At a charge of 0, with three unpaired electrons and 90% of the atoms' spin on one V, it has 4 Ge at 2.69 to 2.92 Å and 7 Ca at 3.37 to 3.58 Å, where Ca had 4 Ge at 2.99 to 3.07 Å and 7 Ca at 3.54 to 3.63 Å. At a charge of −1, with four unpaired electrons and 87% of the atoms' spin on one V, it has 4 Ge at 2.73 to 3.04 Å and 7 Ca at 3.40 to 3.44 Å, where Ca had 4 Ge at 2.99 to 3.07 Å and 7 Ca at 3.54 to 3.63 Å.", "At a charge of +1 the defect can capture an electron from the conduction-band bottom, which frees 0.58 eV. The atoms then move, by 2.1 amu^½ Å in mass-weighted distance, and give 0.22 eV to phonons, so the emission peaks at 0.36 eV. Of that relaxation, 0.07 eV is the correction for the cell's size, mostly for the ions' polarisation beyond it. The motion and its forces are only those within the cell. By the forces that set off that motion, the phonons' mean energy is 18 meV, and so the Huang–Rhys factor is 12. That makes the band 0.15 eV wide at half its height in the cold, and 0.25 eV at 300 K. The two states' parabolas cross 0.15 eV up, which is the classical barrier to capture without light. Any error in HSE06's gap passes into these energies. Stiff modes rule the phonons' mean energy, so the Huang–Rhys factor is a lower bound. This isn't the light of a transition within V's own d or f shells, which wasn't calculated. In our tests in GaN, this method's emission peaks were 0.15 to 0.9 eV too low.", "At a charge of −3, where it isn't stable, the last carriers may be the band's own, which only so small a cell holds near the defect. Only the nearest neighbours are listed, so longer bonds may be left out.", "Another form of this crystal is 1 meV per atom lower, so this one may be unstable to a distortion that this supercell can't hold.", "The remaining notes are on the crystal's structure and ground state.", "At its size, the gap in r²SCAN is typically 20 to 40% too narrow, by our tests, and can be under half the real one."]}, "run_times": {"this_property": ["Our DFT code, r²SCAN single point (12 atoms, 45 k-points): 9 s on 4 vCPUs (AMD EPYC).", "Our DFT code, HSE06 single point with band energies (12 atoms, 54 k-points, bands at 3 k-points): 2.9 min on 16 vCPUs (AMD EPYC).", "Our DFT code, r²SCAN single point with band energies (12 atoms, 72 k-points, bands at 4 k-points): 10 s on 4 vCPUs (AMD EPYC).", "Our DFT code, r²SCAN DFPT Γ-point phonons, permittivity and Born charges with their ground state (12 atoms, 120 k-points, further k-points of its own for the field's response): 1.8 min on 16 vCPUs (AMD EPYC).", "pydefect, finite-size charge corrections, 45 runs: 1 to 3 s each on 4 vCPUs, summing to 93 s.", "Its runs, timed or not, include those on the perfect crystal, and any on an element, but not those behind its hull of competing phases."]}}